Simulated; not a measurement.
{"formula": "Na3Sr3GaAs4", "space_group": "P6_3mc", "property": "band gap", "method": {"name": "HSE06, without phonons or spin–orbit coupling, but for the values that name the coupling", "program": "dft", "known_error": "In our tests on 150 semiconductors to which it gave 1 to 4 eV, HSE06 missed the measured gap by 0.3 eV on average, and was up to about 1 eV too narrow in ionic ones."}, "structure": {"cell": {"a": 9.558, "c": 7.522}, "sites": [["Na", "6c", 0.1354, 0.8646, 0], ["Sr", "6c", 0.4782, 0.5218, 0.3306], ["Ga", "2b", "1/3", "2/3", 0.7042], ["As", "2b", "1/3", "2/3", 0.0473], ["As", "6c", 0.1887, 0.8113, 0.6098]], "relaxed_in": "r²SCAN+rVV10", "starting_structure": "a measured one from the Crystallography Open Database"}, "values": {"band_gap_eV": 1.07, "gap_type": "direct", "valence_top_at": "Γ", "conduction_bottom_at": "Γ", "least_direct_gap_eV": 1.07, "band_gap_with_spin_orbit_eV": 1.03}, "ground_state": {"method": "r²SCAN+rVV10", "program": "dft", "energy_above_hull_meV_per_atom": 0, "band_gap_eV": 0.75, "magnetic_order": "none"}, "notes_on_the_results": {"notes": ["The gap with spin–orbit coupling is HSE06's, less the 0.04 eV that the coupling takes from the gap in r²SCAN on this structure."]}, "run_times": {"this_property": ["HSE06 single point with band energies (22 atoms, 36 k-points, bands at 1 k-point): 73 s on 32 vCPUs (AMD EPYC).", "r²SCAN single point, 2 runs (22 atoms): 26 s (3×3×3 k-mesh) and 46 s (80 k-points) on 4 vCPUs (AMD EPYC).", "r²SCAN single point with band energies (22 atoms, 4×4×4 k-mesh, bands at 40 k-points): 32 s on 16 vCPUs (AMD EPYC).", "r²SCAN single point with band energies (22 atoms, 4×4×4 k-mesh, bands at 3 k-points): 43 s on 4 vCPUs (AMD EPYC).", "r²SCAN+SOC single point with band energies (22 atoms, 36 k-points, with a search for the band edges over many further k-points): 1.9 min on 16 vCPUs (AMD EPYC).", "Together these used 85 vCPU-minutes.", "Of these, the runs added for a study of the band edges with spin–orbit coupling (methods run: r²SCAN, r²SCAN+SOC) used 46 vCPU-minutes.", "A calculation may also rest on runs that weren't added for it."]}}